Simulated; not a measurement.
{"formula": "Nb2W3Mo", "space_group": "Imma", "property": "Bader charges", "method": {"name": "r²SCAN, with Bader's analysis of the density", "program": "our DFT code", "known_error": "In our tests on over 100 crystals, our DFT code's and VASP's mean charges of an element differed by 0.01 e in the median, and by about 0.3 e at most, in perchlorates, where our DFT code's match a calculation with all the electrons."}, "notes": ["Sites are numbered by element in the order of the structure's list, and are given only where an element's atoms differ by 0.05 e or more.", "A Bader charge is not an oxidation state: in a salt it's usually smaller, and in an alloy it also counts how the atoms share the space.", "Our own script averages the atoms' charges, and gives any maximum of the density on a bond between two like atoms of a non-metal or metalloid to those atoms.", "Electrons between the atoms, as in an electride, count as an atom's unless the density has a maximum there.", "The values leave out spin–orbit coupling."], "structure": {"cell": {"a": 4.532, "b": 6.411, "c": 13.596}, "sites": [["Nb", "4e", 0, 0.25, 0.1666], ["Nb", "4e", 0, 0.25, 0.5004], ["W", "4a", 0, 0, 0], ["W", "8h", 0, 0.0046, 0.6681], ["Mo", "4e", 0, 0.25, 0.8328]], "relaxed_in": "r²SCAN", "starting_structure": "a calculated one from the Alexandria database"}, "values": {"mean_charges_e": {"Nb": 0.72, "W": -0.48, "Mo": 0.02}, "charges_of_unlike_sites_e": {"W1": -0.53, "W2": -0.46}, "mean_basin_volumes_Å3": {"Nb": 14.0, "W": 18.4, "Mo": 15.6}}, "ground_state": {"method": "r²SCAN", "program": "our DFT code", "energy_above_hull_meV_per_atom": 39, "magnetic_order": "none"}, "run_times": {"this_property": ["Our DFT code, r²SCAN single point with Bader charges (12 atoms, 480 k-points): 19 s on 16 vCPUs (AMD EPYC)."]}}